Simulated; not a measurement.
{"formula": "Rb3KSb2O5", "space_group": "Cm", "property": "refractive index and optical absorption", "method": {"name": "r²SCAN by independent particles, moved to HSE06's gap, without excitons, local fields, phonons or spin–orbit coupling", "program": "dft", "known_error": "In our tests on 54 crystals with direct gaps over 1.2 eV, it missed the refractive index measured below the gap by 3% on average, while Abbe numbers were about a quarter too high, and absorption near the edge was often only half the measured."}, "notes": ["If p, d or f levels of Sb form a band edge, spin–orbit coupling mixes them, which can brighten a weak or forbidden transition, though not one that parity forbids, and can shrink the spread between polarisations.", "The remaining notes are on the crystal's structure and ground state.", "The gap in r²SCAN is typically 20 to 30% too narrow, by our tests."], "structure": {"cell": {"a": 10.092, "b": 6.563, "c": 7.823, "beta": 97.57}, "sites": [["Rb", "2a", 0, 0, 0], ["Rb", "2a", 0.3303, 0, 0.2878], ["Rb", "2a", 0.659, 0, 0.6458], ["K", "2a", 0.6655, 0, 0.1466], ["Sb", "2a", 0.3014, 0, 0.809], ["Sb", "2a", 1.002, 0, 0.4567], ["O", "2a", 0.113, 0, 0.687], ["O", "4b", 0.0792, 0.2254, 0.3504], ["O", "4b", 0.2758, 0.2246, 0.9566]], "relaxed_in": "r²SCAN", "starting_structure": "a calculated one from the Open Quantum Materials Database"}, "values": {"refractive_index_at_long_wavelengths": 1.76, "electronic_permittivity": 3.11, "refractive_index_at_589_nm": 1.81, "refractive_index_at_589_nm_by_polarisation": {"at 19° from a": 1.76, "along b": 1.84, "at 26° from c": 1.84}, "birefringence_at_long_wavelengths": 0.069, "birefringence_at_589_nm": 0.081, "abbe_number": 20, "onset_of_direct_absorption_at_1_per_μm_eV": 4.09, "onset_above_band_gap_eV": 0.02, "onset_of_direct_absorption_at_10_per_μm_eV": 4.24, "direct_absorption_at_589_nm_per_μm": 0, "efficiency_of_an_ideal_solar_cell_0.5_μm_thick_by_direct_absorption_percent": 0.0}, "ground_state": {"method": "r²SCAN", "program": "dft", "energy_above_hull_meV_per_atom": 13, "magnetic_order": "none"}, "notes_on_the_results": {"notes": ["Every transition is moved up by 0.73 eV, which makes the least direct gap 4.07 eV, as in HSE06. That is also its band gap.", "The transition across r²SCAN's least direct gap, at Γ, is weak: its Kane energy 2|p|²/m is 0.71 eV, as a mean over polarisations. The first transition at that point whose mean Kane energy is 1 eV or more lies 1.94 eV higher.", "Some polarisation reaches 1 per μm at 4.07 eV, and at 4.23 eV all of them do, a spread of 0.16 eV. The first polarisation lies nearly perpendicular to the ab plane and the last at 18° from a, 79° apart.", "Up to 11 eV, the mean ε₂, smoothed by 0.1 eV, has 5 peaks, of which the lowest in energy and the most prominent are 2.7 at 4.5 eV, 2.5 at 5.2 eV, 2.7 at 7.6 eV and 3.3 at 8.6 eV.", "The onsets share the error of HSE06's gap. In our tests on crystals other than halides to which it gave 4 to 6 eV, HSE06 missed 14 measured band gaps by 0.4 eV on average, nearly always too narrow, and 28 edges of absorption by as much, either way."]}, "run_times": {"this_property": ["HSE06 single point with band energies (11 atoms, 18 k-points, bands at 5 k-points): 18 s on 16 vCPUs (Intel Xeon).", "r²SCAN single point with independent-particle optics (11 atoms, 72 k-points, 36-point k-mesh for the optics, 96 bands, k·p interpolation between the k-points): 66 s on 4 vCPUs (Intel Xeon).", "r²SCAN single point with independent-particle optics (11 atoms, 72 k-points, 1 k-point for the optics, 22 empty bands): 33 s on 4 vCPUs (Intel Xeon).", "Together these used 11 vCPU-minutes."]}}